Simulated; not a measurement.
{"formula": "Pd2V3TeS6", "space_group": "P-62m", "property": "orbital make-up of the electronic states", "method": {"name": "r²SCAN, with Löwdin's projections of the states", "program": "our DFT code", "known_error": "In our tests on 61 crystals, our DFT code and VASP agreed within 0.05 eV on a centre and 1 point on a share nine times in ten, but another choice of orbitals often changes a share by 10 to 60% of itself, and typically moves a centre by 0.1 eV, or by 0.3 for an early metal's d and 0.7 for a metal's p."}, "notes": ["Our DFT code projects the states on free atoms' orbitals, made orthogonal by Löwdin's method, and our own script averages over energy, so counts and shares are approximate.", "A shell's centre is the mean energy of the middle 80% of its filled states, over all its element's atoms, and its marks are the means around their 10% and 90% points. Its count includes its share of the bonds, so a formally empty shell has one too.", "Energies are from the Fermi level, and states are counted down to −12 eV, or −17 for V 3d, Te 5s, Te 5p and S 3p. A shell may have gaps between its marks, so its centre is a mean and needn't be a level. Weight in a distant band can pull a mark far out, and the centre too.", "Densities of states are of both spins, and are converged to about 5%, except beside narrow peaks and in dips. Those at the Fermi level are averaged over about 0.1 eV, so beside a steep edge they take in its tail.", "The rest of the states lies in shells that aren't named, such as most elements' outer s, or in no orbital, as between the atoms. Most metals' empty p shells aren't projected on, so their neighbours' counts and shares take in part of that weight.", "These states are calculated without spin–orbit coupling, which would split Te 5p."], "values": {"filled_shells": {"Pd 4d": {"electrons_per_atom": 9.2, "centre_eV": -2.41, "lower_mark_eV": -4.4, "upper_mark_eV": -1.2}, "V 3d": {"electrons_per_atom": 4.0, "centre_eV": -2.48, "lower_mark_eV": -7.2, "upper_mark_eV": -0.3}, "Te 5s": {"electrons_per_atom": 1.9, "centre_eV": -11.41, "lower_mark_eV": -14.4, "upper_mark_eV": -4.9}, "Te 5p": {"electrons_per_atom": 3.9, "centre_eV": -3.62, "lower_mark_eV": -7.4, "upper_mark_eV": -0.8}, "S 3p": {"electrons_per_atom": 4.4, "centre_eV": -4.34, "lower_mark_eV": -6.7, "upper_mark_eV": -2.0}}, "states_at_the_fermi_level_per_eV_per_atom": 0.5, "mean_states_per_eV_per_atom_in_ranges_from_the_fermi_level": {"−1.5 to 0 eV": 0.57, "−0.3 to 0 eV": 0.56, "0 to 0.3 eV": 0.56, "0 to 1.5 eV": 0.29}, "shares_at_the_fermi_level_percent": {"V 3d": 43, "Pd 4d": 25, "S 3p": 12, "Te 5p": 12, "Te 5s": 1, "the rest": 7}, "states_at_the_fermi_level_per_eV_per_atom_of_its_element": {"Pd 4d": 0.76, "V 3d": 0.86, "Te 5s": 0.067, "Te 5p": 0.7, "S 3p": 0.12}}, "structure": {"cell": {"a": 5.454, "c": 7.773}, "sites": [["Pd", "2c", "1/3", "2/3", 0], ["V", "3g", 0.3487, 0, 0.5], ["Te", "1a", 0, 0, 0], ["S", "2e", 0, 0, 0.3303], ["S", "4h", "1/3", "2/3", 0.3061]], "relaxed_in": "r²SCAN", "starting_structure": "a calculated one, made by putting other elements into a structure from the Materials Project or the Crystallography Open Database and relaxing it with the learned potential PET-OMat"}, "ground_state": {"method": "r²SCAN", "program": "our DFT code", "energy_above_hull_meV_per_atom": 102, "magnetic_order": "none"}, "notes_on_the_results": {"notes": ["Within 1.5 eV of the Fermi level the density of states, per eV and atom and averaged over about 0.1 eV, is highest (1.10) at the upper end of that range. Unaveraged, it is under 0.002, as in a gap or a very light band, from about +0.73 to +1.13 eV."]}, "run_times": {"this_property": ["Our DFT code, r²SCAN single point with density of states (12 atoms, 320 k-points, 1,764-point k-mesh for the density of states): 32 s on 16 vCPUs (Intel Xeon)."]}}